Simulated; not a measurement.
{"formula": "Hg7InS6Cl5", "space_group": "P-1", "property": "the band gap in LAK, TASK, mTASK or HLE17, semilocal stand-ins for a hybrid", "method": {"name": "a meta-GGA made for gaps, starting from the crystal as relaxed in r²SCAN+rVV10", "program": "VASP 6.6.1", "settings": {"functional": "mTASK"}, "run_in": "mTASK", "in_general": "Each meta-GGA is self-consistent on the ground state's structure and magnetic order, without spin–orbit coupling. Against measured gaps, our mean signed errors for s–p semiconductors and for insulators over 4.5 eV were: TASK +0.1 and −0.5 eV, mTASK +0.4 and +0.5, LAK −0.2 and −2.4, HLE17 −0.3 and −1.7, and r²SCAN −0.6 and −2.5. All were low for oxides with empty d shells, and TASK averaged −0.7 in oxides and fluorides. VASP gives the levels, and our own scripts find the band edges. Any check in GPAW calls Libxc through a wrapper of our own for LAK and HLE17, and makes some of its PAW files afresh."}, "values": {"band_gap_in_mTASK_in_eV": 2.75, "excess_of_the_least_direct_gap_over_the_band_gap_in_mTASK_in_eV": 0.02}, "structure": {"cell": {"a": 7.41, "b": 10.382, "c": 13.747, "alpha": 108.74, "beta": 104.99, "gamma": 93.9}, "sites": [["Hg", "1a", 0, 0, 0], ["Hg", "1h", 0.5, 0.5, 0.5], ["Hg", "2i", 0.0277, 0.3893, 0.663], ["Hg", "2i", 0.2147, 0.368, 0.9444], ["Hg", "2i", 0.2887, 0.1239, 0.5617], ["Hg", "2i", 0.3125, 0.7139, 0.9404], ["Hg", "2i", 0.3703, 0.9571, 0.23], ["Hg", "2i", 0.3762, 0.4589, 0.2306], ["In", "2i", 0.1185, 0.8624, 0.6763], ["S", "2i", 0.0432, 0.4995, 0.8512], ["S", "2i", 0.1292, 0.2899, 0.5064], ["S", "2i", 0.1307, 0.8324, 0.0657], ["S", "2i", 0.3609, 0.6249, 0.3924], ["S", "2i", 0.3672, 0.2696, 0.0732], ["S", "2i", 0.396, 0.9311, 0.6015], ["Cl", "2i", 0.0261, 0.9215, 0.3282], ["Cl", "2i", 0.1372, 0.2059, 0.2489], ["Cl", "2i", 0.2611, 0.6454, 0.6687], ["Cl", "2i", 0.3226, 0.9748, 0.8674], ["Cl", "2i", 0.4829, 0.3191, 0.8301]], "relaxed_in": "r²SCAN+rVV10", "starting_structure": "a measured one from the Crystallography Open Database"}, "notes_on_the_results": {"notes": ["Band gap in mTASK, by VASP, on the structure that r²SCAN+rVV10 gave: 2.75 eV, indirect, from the zone-boundary point k = (0, 0.5, −0.5) to Γ. The least direct gap is 2.77 eV, at Γ. Here k is in the reciprocal axes of the conventional cell.", "Band gap in r²SCAN+rVV10 itself, by our DFT code in the ground state: 1.86 eV, indirect, from the zone-boundary point k = (0, 0.5, −0.5) to Γ."]}, "run_times": {"this_calculation": ["VASP, mTASK ground state and band-edge search (38 atoms, 12 k-points): 4.2 h on 16 vCPUs (Intel Xeon)."]}}